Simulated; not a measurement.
{"material": "AlN with Ca on 16.7% of the cation sites and Ti on 16.7% of the cation sites, as a (0001) film at +2% biaxial strain", "series": ["AlN with 8 X on cation sites and 8 Ti on cation sites, in a cell of 48 formula units, as a film at +2% strain: the element X changes", "AlN with n Ca on cation sites and n Ti on cation sites, in a cell of 48 formula units, as a film at +2% strain: the number n changes", "AlN with 8 Ca on cation sites and 8 Ti on cation sites, in a cell of 48 formula units, as a film: the strain changes", "AlN with 8 Ca on cation sites and 8 X on cation sites, in a cell of 48 formula units, as a film at +2% strain: the element X changes"], "method": "Plane-wave PAW DFT in our DFT code, with static nuclei, in a neutral periodic cell of 48 formula units, Al32Ca8Ti8N48. Structures were searched with the learned potential PET-MAD, which also proposed the steps, and relaxed on r²SCAN+rVV10's forces at the k-point (¼, ¼, ¼). Values in r²SCAN, PBEsol and LDA are each relaxed again in that functional, on its own lattice, and HSE06's are single points on the r²SCAN+rVV10 structures. Energies, gaps and charges are taken on four k-points that include Γ, after a search for lower electronic states, which also tries spin in the main method, and in the others if the gap is narrow. A gap is between the last filled and the first empty level there, a defect's included. The smooth cutoff is centred at 570 eV, or 510 eV in HSE06. The film is a bulk cell with no surfaces, whose plane is held at this strain from the same composition's stress-free wurtzite phase (positive is tensile). Its height is free. The cations are in one fixed quasi-random arrangement. Coordinations are Hoppe's effective ones, with their weighted bond lengths. The layered structure is the wurtzite's own cell, relaxed with each column's mean buckling held at zero, so it needn't be a minimum. Two cells' levels are lined up by the mean electrostatic potential at their N atoms. There is no vibrational, surface or interface energy.", "known_errors": ["The checks against measurements give mean differences, for r²SCAN+rVV10 unless another method is named. Our marks were set beforehand. A value's is in brackets, and changes between compositions or stresses have to be within 50% of their size, with 80% going the right way.", "The lattice constant a, against AlScN and GaScN films: 0.8% off on 13 values (mark 1%); the changes are 31% off; 9 of 9 go the right way. This met our marks.", "The ratio c/a, against AlScN, AlBN, GaScN and ZnMgO films: 0.9% off on 20 values (mark 1.5%); the changes are 33% off; 12 of 12 go the right way. This met our marks.", "The HSE06 gap, against AlScN, AlBN, AlYN and ZnMgO films: 12% off on 13 values (mark 10%); the changes are 39% off; 7 of 8 go the right way. This missed our marks.", "The dopant's share past which rock salt is lower than wurtzite, against where it first appears in films: 33% off on 4 values (mark 25%). This missed our marks. It's 49% against 35 to 40% in AlScN, 37% against 58% in ZnMgO, and 19% against 30% in AlCrN.", "Other dopants weren't checked, nor the effects of vacancies or strain.", "VASP's r²SCAN+rVV10 differs by 1% on 7 energies (of 339 meV per formula unit on average).", "In undoped crystals, on 33 energies (of 350 meV per formula unit on average), the differences from the RPA are 3% for r²SCAN+rVV10, 5% for r²SCAN, 9% for PBEsol, 6% for LDA and 4% for HSE06.", "A doped cell's stress-free phases are searched twice, the second time harder. So a lower form may remain.", "Another quasi-random arrangement of the dopants changed 36 energies between phases by 5% on average, and 27 meV per formula unit at most."], "energy_over_the_wurtzite_phase_meV_per_formula_unit": {"layered hexagonal (held flat)": {"r²SCAN+rVV10": 212.9, "r²SCAN": 223.5, "PBEsol": 172.5, "LDA": 164.5, "HSE06": 216.9, "methods_agree_on_the_sign": "yes"}}, "lowest_of_these": {"r²SCAN+rVV10": "wurtzite", "r²SCAN": "wurtzite", "PBEsol": "wurtzite", "LDA": "wurtzite", "HSE06": "wurtzite"}, "changes": {"from": "AlN with Ca on 16.7% of the cation sites and Ti on 16.7% of the cation sites, as a (0001) film at 0% biaxial strain", "the layered hexagonal (held flat) phase's energy over the wurtzite phase's, in meV per formula unit": {"r²SCAN+rVV10": -121.5, "r²SCAN": -120.1, "PBEsol": -116.8, "LDA": -120.9, "HSE06": -120.0, "methods_agree_on_the_sign": "yes"}, "the wurtzite phase's gap, in eV": {"r²SCAN+rVV10": 0.0, "r²SCAN": 0.0, "PBEsol": 0.01, "LDA": 0.01, "HSE06": 0.02, "methods_agree_on_the_sign": "too close to tell"}, "the wurtzite phase's last filled and first empty levels, in eV": {"HSE06": [0.04, 0.05]}}, "phases": {"wurtzite": {"search": "PET-MAD relaxed 17 starts, of which 17 kept this phase, and r²SCAN+rVV10 refined 1.", "r²SCAN+rVV10": {"a_A": 3.315, "c_A": 4.998, "c_over_a": 1.508, "mean_u": 0.396, "least_and_most_buckling_of_a_column_A": [0.11, 0.67], "volume_per_cation_site_A3": 23.78, "by_element": {"Al": {"coordination": 3.9, "bond_A": 1.918, "bader_charge_e": 2.48}, "Ca": {"coordination": 4.2, "bond_A": 2.297, "bader_charge_e": 1.44}, "Ti": {"coordination": 3.8, "bond_A": 1.937, "bader_charge_e": 2.02}, "N": {"coordination": 3.5, "bond_A": 1.933, "bader_charge_e": -2.23}}, "mean_stress_in_the_plane_GPa": 5.9}, "r²SCAN": {"a_A": 3.319, "c_A": 5.013}, "PBEsol": {"a_A": 3.32, "c_A": 4.982}, "LDA": {"a_A": 3.294, "c_A": 4.928}, "gap_eV": {"r²SCAN+rVV10": 1.61, "r²SCAN": 1.62, "PBEsol": 1.37, "LDA": 1.34, "HSE06": 2.5}}, "layered hexagonal (held flat)": {"r²SCAN+rVV10": {"a_A": 3.315, "c_A": 4.453, "c_over_a": 1.343, "mean_u": 0.5, "least_and_most_buckling_of_a_column_A": [0.0, 0.0], "volume_per_cation_site_A3": 21.19, "by_element": {"Al": {"coordination": 3.8, "bond_A": 1.897, "bader_charge_e": 2.51}, "Ca": {"coordination": 4.7, "bond_A": 2.211, "bader_charge_e": 1.38}, "Ti": {"coordination": 4.1, "bond_A": 1.941, "bader_charge_e": 2.03}, "N": {"coordination": 3.6, "bond_A": 1.924, "bader_charge_e": -2.24}}, "mean_stress_in_the_plane_GPa": -14.7}, "r²SCAN": {"a_A": 3.319, "c_A": 4.468}, "PBEsol": {"a_A": 3.32, "c_A": 4.435}, "LDA": {"a_A": 3.294, "c_A": 4.384}, "gap_eV": {"r²SCAN+rVV10": 0.7, "r²SCAN": 0.71, "PBEsol": 0.44, "LDA": 0.39, "HSE06": 1.48}, "last_filled_and_first_empty_levels'_shifts_from_the_wurtzite_phase_eV": {"HSE06": [0.47, -0.55]}}}, "r²SCAN+rVV10_structure_of_the_wurtzite_phase": {"cell_A": [[9.945, 0.0, 0.0], [0.0, 11.483, 0.0], [0.0, 0.0, 9.996]], "fractional_positions": {"Al": "0.9968 0.0062 0.0015; 0.1685 0.2436 0.0038; 0.0027 0.1577 0.2511; 0.9937 0.0043 0.5036; 0.1585 0.2571 0.5045; 0.9972 0.1717 0.7506; 0.1569 0.4168 0.7452; 0.9840 0.6707 0.2599; 0.1581 0.9215 0.2534; 0.9940 0.4988 0.5104; 0.9919 0.6660 0.7415; 0.1540 0.9132 0.7508; 0.3297 0.1625 0.2599; 0.5069 0.4121 0.2601; 0.5071 0.2511 0.4980; 0.3359 0.5003 0.0173; 0.5064 0.7354 0.0041; 0.5115 0.9210 0.2621; 0.5182 0.7516 0.4982; 0.5132 0.9002 0.7488; 0.8379 0.2510 0.9962; 0.6700 0.1619 0.2580; 0.6728 0.0001 0.5052; 0.8355 0.2449 0.5022; 0.6727 0.1715 0.7438; 0.8357 0.4148 0.7469; 0.6627 0.4931 0.0034; 0.8306 0.9230 0.2627; 0.6760 0.4995 0.5014; 0.8302 0.7556 0.5094; 0.6747 0.6626 0.7485; 0.8404 0.9278 0.7468", "Ca": "0.1620 0.4086 0.2368; 0.3385 0.9889 0.9868; 0.3352 0.9931 0.4916; 0.3325 0.1593 0.7313; 0.5063 0.4204 0.7437; 0.3341 0.6912 0.7521; 0.6643 0.0091 0.9862; 0.8260 0.7598 0.9811", "Ti": "0.9969 0.4995 0.9896; 0.1585 0.7462 0.0129; 0.1504 0.7513 0.4916; 0.5012 0.2581 0.0092; 0.3394 0.6700 0.2420; 0.3247 0.4989 0.4976; 0.8319 0.4122 0.2465; 0.6734 0.6662 0.2516", "N": "0.9946 0.9978 0.1957; 0.1649 0.2183 0.1890; 0.9982 0.1668 0.4420; 0.1543 0.4238 0.4596; 0.0060 0.0101 0.6907; 0.1388 0.2643 0.6913; 0.0033 0.1718 0.9441; 0.1691 0.4172 0.9626; 0.9709 0.5175 0.1821; 0.1515 0.7483 0.2097; 0.9842 0.6592 0.4491; 0.1313 0.9055 0.4379; 0.9960 0.5014 0.7029; 0.1302 0.7600 0.6755; 0.0196 0.6536 0.9316; 0.1382 0.8970 0.9469; 0.3353 0.9921 0.2326; 0.5044 0.2481 0.2103; 0.3288 0.1969 0.4478; 0.5104 0.4210 0.4518; 0.3322 0.9544 0.7229; 0.5248 0.2400 0.6771; 0.3405 0.1909 0.9589; 0.4942 0.4217 0.9789; 0.3582 0.5095 0.2124; 0.5100 0.7512 0.2023; 0.3363 0.6753 0.4434; 0.5331 0.9037 0.4443; 0.3056 0.4997 0.6789; 0.5356 0.7478 0.6779; 0.3289 0.6647 0.9952; 0.5148 0.8760 0.9323; 0.6706 0.0030 0.2158; 0.8375 0.2475 0.1920; 0.6749 0.1668 0.4448; 0.8380 0.4126 0.4394; 0.6720 0.0035 0.6986; 0.8372 0.2525 0.6926; 0.6693 0.2023 0.9349; 0.8307 0.4161 0.9447; 0.6682 0.4933 0.2000; 0.8287 0.7572 0.2175; 0.6757 0.6615 0.4404; 0.8360 0.9183 0.4557; 0.7015 0.5111 0.6823; 0.8346 0.7539 0.7037; 0.6442 0.6406 0.9388; 0.8552 0.9399 0.9261"}}, "run_times": ["one phase's search with PET-MAD, and its r²SCAN+rVV10 relaxations in our DFT code, 2 runs (96 atoms): 181 to 259 s each on 8 vCPUs (AMD EPYC).", "one phase's r²SCAN+rVV10 relaxations in our DFT code as a clamped film, with starts and steps from PET-MAD (96 atoms): 101 s on 8 vCPUs (AMD EPYC).", "one route's r²SCAN+rVV10 relaxations and elastic bands in our DFT code, with starts and steps from PET-MAD (96 atoms): 772 s on 8 vCPUs (AMD EPYC 9755).", "r²SCAN+rVV10 single points in our DFT code, with a search for lower electronic states and Bader charges (96 atoms): 695 s on 8 vCPUs (AMD EPYC 9755).", "the phases, bands and saddle relaxed again in r²SCAN, in our DFT code, with steps from PET-MAD (96 atoms): 627 s on 8 vCPUs (AMD EPYC 9755).", "r²SCAN single points in our DFT code, with a search for lower electronic states (96 atoms): 289 s on 8 vCPUs (AMD EPYC 9755).", "the phases, bands and saddle relaxed again in PBEsol, in our DFT code, with steps from PET-MAD (96 atoms): 352 s on 8 vCPUs (AMD EPYC 9755).", "PBEsol single points in our DFT code, with a search for lower electronic states (96 atoms): 205 s on 8 vCPUs (AMD EPYC 9755).", "the phases, bands and saddle relaxed again in LDA, in our DFT code, with steps from PET-MAD (96 atoms): 396 s on 8 vCPUs (AMD EPYC 9755).", "LDA single points in our DFT code, with a search for lower electronic states (96 atoms): 210 s on 8 vCPUs (AMD EPYC 9755).", "HSE06 single points in our DFT code, with a search for lower electronic states (96 atoms): 57 s on one H100."]}